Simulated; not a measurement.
{"formula": "Al4B6O15", "space_group": "R3", "property": "piezoelectric response", "method": {"name": "r²SCAN, from the Berry phases and stresses of strained cells, the Born charges and the vibrations at Γ, at 0 K", "program": "dft", "known_error": "In our tests of r²SCAN on three crystals like wurtzite, d₃₃ was 2 to 20% from the measured one, and a soft crystal's coefficients, or those whose electrons' and atoms' parts largely cancel, can be much further off."}, "notes": ["The coefficients are the independent ones of one domain, in Voigt's notation, with x along a and y in the plane of a and b. e is for a held strain, and d for a free crystal.", "The remaining notes are on the crystal's structure and ground state.", "The gap in r²SCAN is typically 20 to 30% too narrow, by our tests."], "caution": "Some of these results are doubtful; see the notes after them.", "structure": {"cell": {"a": 11.439, "c": 6.48}, "sites": [["Al", "3a", 0, 0, 0], ["Al", "9b", 0.0242, 0.7674, 0.0578], ["B", "9b", 0.185, 0.0421, 0.3135], ["B", "9b", 0.1968, 0.1355, 0.6579], ["O", "9b", 0.0578, 0.155, 0.1804], ["O", "9b", 0.0702, 0.6844, 0.2594], ["O", "9b", 0.1549, 0.1176, 0.8593], ["O", "9b", 0.1622, 0.0274, 0.5254], ["O", "9b", 0.1748, 0.798, 0.8999]], "relaxed_in": "r²SCAN", "starting_structure": "a calculated one from the Materials Project"}, "values": {"largest_longitudinal_e_C_per_m2": 0.15, "largest_longitudinal_d_pC_per_N": 1.4, "largest_shear_d_pC_per_N": 2.8, "size_of_hydrostatic_d_pC_per_N": 0.3, "largest_longitudinal_g_mV_m_per_N": 29.4, "largest_thickness_coupling_k2_percent": 0.3, "largest_shear_thickness_coupling_k2_percent": 0.8, "largest_clamped_film_e31f_C_per_m2": 0.2, "largest_harvesting_figure_GPa": 0.9, "e_C_per_m2": {"e11": 0.02, "e14": 0.02, "e15": -0.01, "e22": -0.15, "e31": -0.04, "e33": 0.06}, "d_pC_per_N": {"d11": 0.2, "d14": 0.4, "d15": 0.3, "d22": -1.3, "d31": -0.2, "d33": 0.2}, "elastic_constants_GPa": {"C11": 165, "C12": 49.2, "C13": 69.1, "C33": 406, "C44": 96.1, "C14": -14.8, "C15": 2.0}}, "ground_state": {"method": "r²SCAN", "program": "dft", "energy_above_hull_meV_per_atom": 0, "magnetic_order": "none"}, "notes_on_the_results": {"notes": ["The longitudinal e is largest in size along (x, y, z) = (0.04, 0.99, 0.11), at −0.15 C/m². Of that, +0.04 comes from the electrons with the atoms held, and −0.19 from the atoms' shifts, to which the vibration at 466 cm⁻¹ (52% O and 39% Al, by kinetic energy) gives −0.11.", "A plate's most nearly longitudinal thickness vibration has a coupling k² of up to 0.3%, with the plate's normal along (x, y, z) = (0.89, 0.46, 0.04). Along it, the static permittivity with the cell held is 5.2, and the stiffness against stretching is 163 GPa. A shear thickness vibration's k² is up to 0.8%, with the normal along (x, y, z) = (−0.44, 0.89, 0.12).", "In a film that its substrate holds in the plane, the transverse coefficient e₃₁,f, which is the charge on its faces for a stretch in the plane, is up to 0.20 C/m² in size, with the film's normal along (x, y, z) = (0.00, −1.00, 0.06). The harvesting figure e₃₁,f²/ε is up to 0.9 GPa, with the normal along (x, y, z) = (0.87, 0.48, 0.04), where the film's relative permittivity is 5.2.", "In size, the largest longitudinal d is 1.4 pC/N, along (x, y, z) = (0.05, 1.00, 0.00). The largest voltage coefficient g of a plate with electrodes on its faces, which is d over the free crystal's permittivity, both along its normal, is 29.4 mV m/N, along (x, y, z) = (0.05, 1.00, 0.00). The largest shear coefficient of any cut is 2.8 pC/N in size, with the field along (x, y, z) = (−0.45, 0.89, 0.07), and the shear in a plane that contains the field. The hydrostatic coefficient, which is the polarisation that an equal pressure on all sides gives, is 0.3 pC/N in size. For a field along the polar axis, in whichever sense gives the larger result, the least of the three principal strain coefficients is −0.2 pC/N. That is no further from zero than its error of 0.8 pC/N, so its sign isn't settled."]}, "run_times": {"this_property": ["r²SCAN DFPT Γ-point phonons, permittivity and Born charges with their ground state (25 atoms, 54 k-points): 11 min on 16 vCPUs (Intel Xeon).", "r²SCAN single point with Berry-phase polarisation (25 atoms, 4×4×4 k-mesh): 15 s on 4 vCPUs (AMD EPYC).", "r²SCAN single point with Berry-phase polarisation, 4 runs (25 atoms, 4×4×4 k-mesh): 13 to 22 s each on 16 vCPUs (AMD EPYC), summing to 68 s.", "Together these used 3.3 vCPU-hours."]}}